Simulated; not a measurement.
{"formula": "RhVO4", "space_group": "I4_1md", "property": "large polarons", "method": {"name": "r²SCAN, by Fröhlich's model and Feynman's solution of it, from the band masses, the Born charges and the vibrations at Γ", "program": "dft", "known_error": "In our tests on six simple semiconductors and halides, the electrons' coupling lay within 20% of the value that follows from measurements in five (listed by Devreese, arXiv:cond-mat/0004497) and was half of it in CuCl (whose measured phonon we took from memory), and holes, edges of d or f bands and compounds of Pb, Bi or Po weren't tested."}, "notes": ["Masses are in electron masses, at the polar phonons' energy from each band edge, and α is the Fröhlich coupling. The model leaves out short-range forces, which can trap a carrier whatever its α.", "Here k is in the reciprocal vectors of the cell that is given."], "caution": "Some of these results are doubtful; see the notes after them.", "structure": {"cell": {"a": 6.483, "c": 5.781}, "sites": [["Rh", "4a", 0, 0, 0], ["V", "4a", 0, 0, 0.5186], ["O", "8b", 0, 0.3096, 0.5218], ["O", "8b", 0, 0.299, 0.9826]], "relaxed_in": "r²SCAN", "starting_structure": "a calculated one from the Alexandria database"}, "values": {"electron_frohlich_coupling": null, "electron_polaron_binding_meV": null, "electron_polaron_mass_m_e": null, "hole_frohlich_coupling": null, "hole_polaron_binding_meV": null, "hole_polaron_mass_m_e": null, "mean_longitudinal_polar_phonon_meV": null}, "ground_state": {"method": "r²SCAN", "program": "dft", "energy_above_hull_meV_per_atom": 24, "magnetic_order": "none"}, "notes_on_the_results": {"notes": ["A vibration at Γ is imaginary, at 148i cm⁻¹, so the crystal would distort. That vibration's kinetic energy is 65% V, 20% O and 15% Rh.", "ε∞ is 15.58. What follows is for the undistorted crystal, and leaves out any vibration that stays imaginary with the long wave's own field. By the others, 1/ε∞ − 1/ε₀, as a mean over directions, is 0.144, which is over 1/ε∞, as it can be only in an unstable crystal. The longitudinal polar modes that screen most lie between 1 and 70 meV. One mean stands for them only roughly. Of all this, only ε∞ counts as a value.", "Electrons, at a point near k = (0, 0, 0.79): the conductivity mass is 1.4, and α uses ⟨√m⟩² = 1.4. Summed over the polar modes, α is 8.75, and with a mean phonon of 9 meV the length √(ħ/2mω) is 17.5 Å. The polaron is bound by 98.3 meV, and its mass is 61. The polaron's binding and mass are unsure, since so strongly coupled a carrier may well trap itself and hop, which a large polaron's model doesn't describe. Another valley at a point near k = (0.19, 0.19, 0), 0.14 eV further from the gap, is left out. None of these numbers for the electrons counts as a value, since the crystal would distort.", "Holes, at a point near k = (0, 0, 0.66): the conductivity mass is 1.1, and α uses ⟨√m⟩² = 1.1. Summed over the polar modes, α is 7.60, and with a mean phonon of 9 meV the length √(ħ/2mω) is 18.9 Å. The polaron is bound by 84.5 meV, and its mass is 38. The polaron's binding and mass are unsure, since so strongly coupled a carrier may well trap itself and hop, which a large polaron's model doesn't describe. None of these numbers for the holes counts as a value, since the crystal would distort.", "With so narrow a calculated gap, ε∞ and a light band's mass can be far off, and the polarons' values with them.", "The remaining notes are on the crystal's structure and ground state.", "The crystal lies 24 meV per atom above another structure of this formula, one from our own calculations in space group Cmcm.", "In r²SCAN, a gap as narrow as this crystal's is often half the real one, or less."]}, "run_times": {"this_property": ["r²SCAN DFPT Γ-point phonons, permittivity and Born charges with their ground state (12 atoms, 7×7×7 k-mesh, further k-points of its own for the field's response): 70 s on 16 vCPUs (AMD EPYC).", "r²SCAN single point with band energies, 7 runs (12 atoms, 192 k-points): from 8 s (bands at 7 k-points) to 16 s (bands at 50 k-points) on 4 vCPUs, summing to 77 s.", "Together these used 24 vCPU-minutes."]}}